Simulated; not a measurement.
{"formula": "Mg5Cu", "space_group": "P4/mmm", "property": "plasma frequency and Fermi velocity", "method": {"name": "r²SCAN", "program": "The DFT code and BoltzTraP2 26.3.1", "known_error": "In our tests on 28 metals, its plasma frequencies missed the measured ones by 13% in the median and were mostly too high, most of all in the magnets Fe and FeSn, at 1.7 and 2.6 times the measured."}, "notes": ["BoltzTraP2 interpolated the bands from 180 irreducible k-points. The sums over the Fermi surface are at 300 K, without spin–orbit coupling. The plasma frequency is Drude's, unscreened. All electrons are taken to have one mean free path λ, which isn't calculated. Correlations that make electrons heavier are left out."], "caution": "The crystal's structure or ground state is in some doubt; see the notes after the results.", "values": {"plasma_frequency_eV": 7.18, "rms_fermi_velocity_1e5_m_per_s": 10.6, "resistivity_times_mean_free_path_1e-16_ohm_m2": 10.6, "lowest_plasma_frequency_eV": 6.88, "highest_plasma_frequency_eV": 7.33, "resistivity_times_mean_free_path_along_best_axis_1e-16_ohm_m2": 9.98, "resistivity_times_mean_free_path_along_worst_axis_1e-16_ohm_m2": 12.0}, "structure": {"cell": {"a": 3.189, "c": 11.851}, "sites": [["Mg", "1a", 0, 0, 0], ["Mg", "2g", 0, 0, 0.3731], ["Mg", "2h", 0.5, 0.5, 0.1861], ["Cu", "1d", 0.5, 0.5, 0.5]], "relaxed_in": "r²SCAN", "starting_structure": "a calculated one from the Alexandria database"}, "ground_state": {"method": "r²SCAN", "program": "dft", "energy_above_hull_meV_per_atom": 39, "magnetic_order": "none"}, "notes_on_the_results": {"notes": ["The plasma frequency is 7.33 eV in the ab plane and 6.88 along c, with a root mean square of 7.18. On their own k-mesh, these sums have 0.36 states per eV and atom at the Fermi level.", "The resistivity times λ is 9.98 × 10⁻¹⁶ Ω m² in the ab plane and 12.0 along c, with a harmonic mean of 10.6.", "The remaining notes are on the crystal's structure and ground state.", "Learned potentials relaxed some other structures of this formula and put them higher, and DFT didn't calculate them, so one may still be lower."]}, "run_times": {"this_property": ["r²SCAN single point with band energies, 2 runs (6 atoms, 392 k-points): 11 s (bands at 72 k-points) and 16 s (bands at 180 k-points) on 4 vCPUs (AMD EPYC).", "r²SCAN single point with band energies (6 atoms, 392 k-points, bands at 320 k-points): 8 s on 16 vCPUs (AMD EPYC).", "BoltzTraP2, band interpolation and Boltzmann transport, 2 runs (6 atoms, 6 bands): 13 s (72 irreducible k-points) and 15 s (180 irreducible k-points) on 4 vCPUs (Intel Xeon).", "Together these used 5.8 vCPU-minutes."]}}